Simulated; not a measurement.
{"formula": "Th3HgC", "space_group": "Pm-3m", "property": "electric field gradients and quadrupole couplings", "method": {"name": "r²SCAN", "program": "dft", "known_error": "In our tests on 74 crystals, 83 quadrupole couplings of various elements lay typically 10% from the measured ones, and within 25% four times in five, though small ones can be far off."}, "notes": ["The gradients are for atoms at rest. Vzz is the tensor's principal value of largest size. A coupling is the size of eQVzz/h, for the isotope's tabulated quadrupole moment Q (Stone, IAEA, INDC(NDS)-0833, 2021).", "Spin–orbit coupling is left out, which can move the gradients at and beside Th and Hg. In our tests it moved some heavy elements' by next to nothing, and Bi's in Bi₂Se₃ by over half.", "We haven't compared a gradient at Th with measurement, so the known error doesn't cover it."], "caution": "The crystal's structure or ground state is in some doubt; see the notes after the results.", "values": {"sites": {"Th": {"Vzz_1e21_V_per_m2": -75.9, "asymmetry": 0.0, "Vzz_axis": "along ⟨100⟩ (towards a neighbouring C)", "isotope": "229Th", "quadrupole_coupling_size_MHz": 5707, "highest_NQR_line_MHz": 1712}, "Hg": {"Vzz_1e21_V_per_m2": 0.0}, "C": {"Vzz_1e21_V_per_m2": 0.0}}}, "structure": {"cell": {"a": 5.071}, "sites": [["Th", "3c", 0, 0.5, 0.5], ["Hg", "1a", 0, 0, 0], ["C", "1b", 0.5, 0.5, 0.5]], "relaxed_in": "r²SCAN", "starting_structure": "a calculated one, made by putting other elements into a structure from the Materials Project or the Crystallography Open Database and relaxing it with the learned potential PET-OMat"}, "ground_state": {"method": "r²SCAN", "program": "dft", "energy_above_hull_meV_per_atom": 72, "magnetic_order": "none"}, "notes_on_the_results": {"notes": ["Among the atoms of Th, Vzz lies along 3 different directions.", "The remaining notes are on the crystal's structure and ground state.", "The crystal lies 72 meV per atom above another structure of this formula, one from OQMD in space group Cmcm."]}, "run_times": {"this_property": ["r²SCAN single point with electric field gradients, 2 runs (5 atoms): 18 s (1,458 k-points) and 27 s (3,456 k-points) on 4 vCPUs (Intel Xeon)."]}}